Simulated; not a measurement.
{"formula": "Ca2W3O8", "space_group": "Cm", "property": "effective masses", "method": {"name": "r²SCAN+U without spin–orbit coupling or phonons, as the bare bands' conductivity masses, averaged over each edge's carriers at 300 K", "program": "The DFT code and BoltzTraP2 26.3.1", "known_error": "We have no test on bands as narrow as its electrons' and holes', whose masses depend strongly on the functional and the U, and whose real carriers often hop as small polarons."}, "notes": ["A carrier's mass is the harmonic mean over directions.", "The distance to the next band is the least at one k-point, among the states within 0.1 eV of the edge.", "Spin–orbit coupling on its heavy atoms can change the masses markedly.", "Values are capped at 50 mₑ. A heavier mass is only rough, and the interpolation's noise can make it far too light.", "Coordinates of k are in the reciprocal axes of the conventional cell.", "The remaining notes are on the crystal's structure and ground state.", "In our tests on oxides, the gap in r²SCAN with a U missed measured ones by 0.5 eV on average, and was about as often too wide as too narrow.", "A U works against bonds between atoms of Mo or W, and favours moments in their place: in our tests with r²SCAN, it removed the pairs of MoO₂'s measured structure, and took the real La₂Mo₂O₇ from 9 to 67 meV per atom above the hull. This crystal has such bonds, so its energy above the hull is probably too high."], "caution": "The crystal's structure or ground state is in some doubt; see the notes after the results.", "structure": {"cell": {"a": 11.528, "b": 5.834, "c": 5.065, "beta": 105.64}, "sites": [["Ca", "2a", 0, 0, 0], ["Ca", "2a", 0.4416, 0, 0.3269], ["W", "2a", 0.714, 0, 0.0996], ["W", "4b", 0.2142, 0.2694, 0.6687], ["O", "2a", 0.1162, 0, 0.7185], ["O", "2a", 0.3082, 0, 0.5777], ["O", "2a", 0.5797, 0, 0.7378], ["O", "2a", 0.8195, 0, 0.5308], ["O", "4b", 0.117, 0.2771, 0.2647], ["O", "4b", 0.3333, 0.2698, 0.0352]], "relaxed_in": "r²SCAN+U (U = 3 eV on W)", "starting_structure": "a calculated one from the Open Quantum Materials Database"}, "values": {"electron_mass_mₑ": 4.8, "electron_masses_by_direction_mₑ": {"along b": 1.8, "along c": 20, "normal to the bc plane": "over 50"}, "electron_density_of_states_mass_mₑ": 14, "effective_density_of_conduction_states_at_300_K_per_cm3": 1.3e+21, "conduction_bottom_at": "near k = (0.05, 0.48, −0.27)", "distance_to_the_next_conduction_band_eV": 0.75, "hole_mass_mₑ": 3.0, "hole_masses_by_direction_mₑ": {"along b": 1.3, "at 7° from c": 5.7, "at 7° from the normal to the bc plane": 49}, "hole_density_of_states_mass_mₑ": 6.8, "effective_density_of_valence_states_at_300_K_per_cm3": 4.5e+20, "valence_top_at": "near k = (0.5, 0, 0.12)", "distance_to_the_next_valence_band_eV": 0.44}, "ground_state": {"method": "r²SCAN+U", "program": "dft", "energy_above_hull_meV_per_atom": 170, "magnetic_order": "none"}, "notes_on_the_results": {"notes": ["Electrons, whose edge lies at a point near k = (0.05, 0.48, −0.27): 1.77 mₑ along b, 20.3 along c and 62 normal to the bc plane, with a harmonic mean of 4.75. Their density-of-states mass, with all bands and valleys, is 14.2 mₑ. At the edge's own wavevector, the next band lies 0.95 eV higher. Among the states within 0.1 eV of the edge, that vertical distance falls to about 0.75 eV.", "The remaining notes are on the crystal's structure and ground state.", "The lowest calculated mixture of competing phases rests on the fitted energy of W, with which that metal's compounds are usually off by 0.1 eV for each of its atoms, and seldom by over 0.3. Alloys and other metal-rich compounds of W are left out in r²SCAN+U, and one of them might lower the mixture."]}, "run_times": {"this_property": ["r²SCAN+U single point with band energies, 5 runs (13 atoms, 256 k-points): from 16 s (bands at 95 k-points) to 27 s (bands at 320 k-points) on 16 vCPUs (AMD EPYC), summing to 2.0 min.", "r²SCAN+U single point with band energies (13 atoms, 256 k-points, bands at 2 k-points): 25 s on 4 vCPUs (AMD EPYC).", "BoltzTraP2, band interpolation and Boltzmann transport (13 atoms, 3 bands, 618 irreducible k-points): 7 s on 4 vCPUs (Intel Xeon).", "Together these used 35 vCPU-minutes."]}}